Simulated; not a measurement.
{"formula": "Ba6Bi2AsP", "space_group": "P2_1/c", "property": "electric field gradients and quadrupole couplings", "method": {"name": "r²SCAN+rVV10", "program": "dft", "known_error": "In our tests on 74 crystals, 83 quadrupole couplings of various elements lay typically 10% from the measured ones, and within 25% four times in five, though small ones can be far off."}, "notes": ["The gradients are for atoms at rest. Vzz is the tensor's principal value of largest size. A coupling is the size of eQVzz/h, for the isotope's tabulated quadrupole moment Q (Stone, IAEA, INDC(NDS)-0833, 2021, and for Bi arXiv:2503.19488). A site's number counts its element's sites in the structure's order. The gradients are calculated with harder PAW data than usual, which can change the gradients at elements other than Bi by about a tenth.", "Spin–orbit coupling is left out, which can move the gradients at and beside Bi. In our tests it moved some heavy elements' by next to nothing, and Bi's in Bi₂Se₃ by over half."], "caution": "Some of these results are doubtful; see the notes after them.", "values": {"sites": {"Ba1": {"Vzz_1e21_V_per_m2": -16.8, "asymmetry": 0.13, "isotope": "137Ba", "quadrupole_coupling_size_MHz": 95.8, "highest_NQR_line_MHz": 48.0}, "Ba2": {"Vzz_1e21_V_per_m2": -16.7, "asymmetry": 0.11, "isotope": "137Ba", "quadrupole_coupling_size_MHz": 95.6, "highest_NQR_line_MHz": 47.9}, "Ba3": {"Vzz_1e21_V_per_m2": -15.4, "asymmetry": 0.96, "isotope": "137Ba", "quadrupole_coupling_size_MHz": 87.7, "highest_NQR_line_MHz": 50.1}, "Bi": {"Vzz_1e21_V_per_m2": -12.3, "asymmetry": 0.2, "Vzz_axis": "at 14° to its shortest bond (to Ba)", "isotope": "209Bi", "quadrupole_coupling_size_MHz": 125, "highest_NQR_line_MHz": 20.8}, "As": {"Vzz_1e21_V_per_m2": 3.54, "asymmetry": 0.52, "isotope": "75As", "quadrupole_coupling_size_MHz": 26.6, "highest_NQR_line_MHz": 13.9}, "P": {"Vzz_1e21_V_per_m2": 1.36, "asymmetry": 0.55}}}, "structure": {"cell": {"a": 8.282, "b": 8.9, "c": 14.516, "beta": 124.81}, "sites": [["Ba", "4e", 0.1312, 0.1903, 0.4405], ["Ba", "4e", 0.2542, 0.6947, 0.4398], ["Ba", "4e", 0.3713, 0.052, 0.2525], ["Bi", "4e", 0.2246, 0.0753, 0.75], ["As", "2a", 0, 0, 0], ["P", "2d", 0.5, 0, 0.5]], "relaxed_in": "r²SCAN+rVV10", "starting_structure": "a calculated one from the Alexandria database"}, "ground_state": {"method": "r²SCAN+rVV10", "program": "dft", "energy_above_hull_meV_per_atom": 13, "magnetic_order": "none"}, "notes_on_the_results": {"notes": ["By Löwdin's projections, Bi's p orbital along the axis of Vzz holds 1.33 electrons, and the two across it 1.33 each on average. These counts move charge from anions to cations, so they compare only between sites with like neighbours, and to about 0.03 electron. In our tests an imbalance of under 0.2 electron followed the gradient poorly.", "Where the asymmetry is near 1, Vzz's sign and axis say little.", "The remaining notes are on the crystal's structure and ground state.", "Spin–orbit coupling narrows the gap in r²SCAN+rVV10 little, if at all. In our tests on such compounds of Pb, Bi or Po, that gap was typically 20 to 30% narrower than HSE06's, which may itself be too wide."]}, "run_times": {"this_property": ["r²SCAN+rVV10 single point with electric field gradients (20 atoms, 54 k-points, 800 eV cutoff): 68 s on 16 vCPUs (AMD EPYC).", "r²SCAN+rVV10 single point (20 atoms, 54 k-points): 40 s on 16 vCPUs (AMD EPYC).", "Together these used 29 vCPU-minutes."]}}